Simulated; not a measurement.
{"formula": "SnGe3O8", "space_group": "Immm", "property": "point defect", "of": {"defect": "Co on Sn's site"}, "method": {"name": "r²SCAN supercell at one k-point, searched from several starting structures in PBEsol, corrected for its size, and set against HSE06's band edges", "program": "VASP 6.6.1, with our DFT code for the band edges and the permittivity, and pydefect 0.10.1 for the correction", "known_error": "Twenty-nine levels of Ti to Cu, nearly all in tetrahedral semiconductors, were 0.2 eV from measured ones on average, but both in gaps of over 3.5 eV were 0.8 too high; formation energies were 0.5 eV off for Schottky and Frenkel pairs, nearly all in halides, and a like calculation of neutral oxygen vacancies was 0.8 eV off."}, "notes": ["Charges from +1 to −3 were calculated, in a supercell of 96 atoms whose images lie 10.8 Å apart. There, at one mean-value k-point, away from Γ, VASP relaxed 23 defect structures with PBEsol, and then, with r²SCAN, the best at each charge that the defect held. A relaxation stops, often at its first step in the second functional, once it is predicted to gain under 4 meV more in the first or 8 meV in the second, and that gain is counted. One that runs out of steps may have up to 50 meV left. The size correction (after Kumagai and Oba) uses a static permittivity of 10.8 to 19.6 by axis.", "Only the nearest neighbours are listed, so longer bonds may be left out.", "The remaining notes are on the crystal's structure and ground state.", "The gap of an oxide of Zn, Cd, In or tetravalent Sn in r²SCAN is often half the real one."], "caution": "Some of these results are doubtful; see the notes after them.", "values": {"stable_charges": null, "transition_levels": null, "formation_energy_with_fermi_level_at_valence_band_top_eV": null, "formation_energy_with_fermi_level_in_mid_gap_eV": null}, "structure": {"cell": {"a": 5.914, "b": 6.322, "c": 6.424}, "sites": [["Sn", "2a", 0, 0, 0], ["Ge", "2b", 0, 0.5, 0.5], ["Ge", "4f", 0.2527, 0.5, 0], ["O", "4i", 0, 0, 0.3144], ["O", "4j", 0.5, 0, 0.3107], ["O", "8n", 0.2667, 0.1998, 0]], "relaxed_in": "r²SCAN", "starting_structure": "an ordered model of a disordered alloy, made by putting other elements into a structure from the Materials Project or the Crystallography Open Database and relaxing it with the learned potential PET-OMat"}, "ground_state": {"method": "r²SCAN", "program": "our DFT code", "energy_above_hull_meV_per_atom": 42, "magnetic_order": "none"}, "notes_on_the_results": {"notes": ["The band edges are HSE06's, by our DFT code, 3.3 eV apart. Aligned by the mean electrostatic potential, HSE06's valence-band top lies 0.92 eV below r²SCAN's, and its conduction-band bottom 0.29 eV above r²SCAN's, whose gap is 2.07 eV with the supercell's settings. These values leave out spin–orbit coupling, which hardly changes the ground state's gap. Unless it is said below, a deep level stays put while those edges move, so its depth changes by that edge's shift.", "The defect's levels aren't settled, since at a charge of −3 a run didn't finish or didn't settle.", "The study goes on without counting those runs of the defect, so none of the numbers below is settled. That leaves no calculated state at a charge of −3, though one there may be stable. It may lie far lower, so any formation energy below may be far too high, and any charge beyond those that were calculated is a guess. As the Fermi level rises through the gap, the defect's charge goes from +1 to 0, then −1. (+1/0) lies 0.33 eV above the valence-band top and 2.95 eV below the conduction-band bottom. (0/−1) lies 1.84 eV above the valence-band top and 1.43 eV below the conduction-band bottom.", "At a charge of −1, it has 6 O at 1.91 Å, where Sn had 6 O at 2.02 Å. At a charge of 0, with one unpaired electron and 80% of the atoms' spin on one Co, it has 6 O at 1.89 Å, where Sn had 6 O at 2.02 Å. At a charge of +1, it has 6 O at 1.88 Å, where Sn had 6 O at 2.02 Å.", "Formation energy, not settled: 0.57 eV with the Fermi level in mid-gap (0.25 eV at the valence-band top and −0.86 eV at the conduction-band bottom), under the conditions of growth that favour the defect most, with chemical potentials, counted from the elements at 0 K, of −1.72 eV for Co and −3.41 eV for Sn, in equilibrium with O₂ gas at 1000 K and 1 bar, solid GeO₂ from the Materials Project and solid Co₃O₄ from the Materials Project. Where the energy is below zero, the defect would form until it had moved the Fermi level. These energies put the crystal 42 meV per atom above its competing phases of other formulas, so it is taken as level with them, which narrows the chemical potentials' range or fixes them.", "At a charge of −1 the defect can capture a hole from the valence-band top, which frees 1.84 eV. Its luminescence isn't settled, since its levels aren't, so these numbers are only for information. The atoms then move, by 0.8 amu^½ Å in mass-weighted distance, and give 0.59 eV to phonons, so the emission peaks at 1.25 eV. Of that relaxation, 0.33 eV is the correction for the cell's size, mostly for the ions' polarisation beyond it. The motion and its forces are only those within the cell. By the forces that set off that motion, the phonons' mean energy is 80 meV, and so the Huang–Rhys factor is 7.4. That makes the band 0.51 eV wide at half its height in the cold, and 0.54 eV at 300 K. The two states' parabolas cross 0.67 eV up, which is the classical barrier to capture without light. Any error in HSE06's gap passes into these energies.", "At a charge of −3 at least one starting structure didn't settle, or rearranged the whole cell, and is left out. Where Co has a partly filled d or f shell, its levels are less sure, since r²SCAN misplaces such a shell. (+1/0) lies inside r²SCAN's own valence band, and is in the gap only if it really stays put while that edge moves to HSE06's."]}, "run_times": {"this_property": ["Our DFT code, r²SCAN single point (12 atoms, 72 k-points): 5 s on 4 vCPUs (Intel Xeon 6975P-C).", "Our DFT code, HSE06 single point (12 atoms, 108 k-points): 17 s on 16 vCPUs (AMD EPYC).", "Our DFT code, r²SCAN single point with band energies (12 atoms, 192 k-points, bands at 4 k-points): 6 s on 4 vCPUs (AMD EPYC 9R45).", "Our DFT code, r²SCAN DFPT Γ-point phonons, permittivity and Born charges with their ground state (12 atoms, 5×5×5 k-mesh, further k-points of its own for the field's response): 95 s on 4 vCPUs (Intel Xeon 6975P-C).", "pydefect, finite-size charge corrections, 25 runs: 2 to 4 s each on 4 vCPUs, summing to 62 s.", "Its runs, timed or not, include those on the perfect crystal, and any on an element, but not those behind its hull of competing phases."]}}